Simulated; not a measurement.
{"formula": "BeZnGe2As4", "space_group": "I-42m", "property": "point defect", "of": {"defect": "interstitial H"}, "method": {"name": "r²SCAN supercell at one k-point, searched from several starting structures in PBEsol, corrected for its size, and set against HSE06's band edges", "program": "VASP 6.6.1, with our DFT code for the band edges and the permittivity, and pydefect 0.10.1 for the correction", "known_error": "Hydrogen's levels were 0.07 eV from measured ones on average in eight semiconductors; formation energies were 0.5 eV off for Schottky and Frenkel pairs, nearly all in halides, and a like calculation of neutral oxygen vacancies was 0.8 eV off; those tests had no host whose gap r²SCAN closes."}, "notes": ["H₂ is taken as no richer than at 1000 K and 1 bar, and all else is at 0 K."], "caution": "Some of these results are doubtful; see the notes after them.", "structure": {"cell": {"a": 5.536, "c": 10.987}, "sites": [["Be", "2a", 0, 0, 0], ["Zn", "2b", 0, 0, 0.5], ["Ge", "4d", 0, 0.5, 0.25], ["As", "8i", 0.2367, 0.2367, 0.1157]], "relaxed_in": "r²SCAN", "starting_structure": "a calculated one from the Alexandria database"}, "values": {"host_band_gap_eV": 0.46, "stable_charges": [1, 0], "transition_levels": [{"charges": "+1/0", "above_valence_band_eV": 0.45, "below_conduction_band_eV": 0.01, "kind": "shallow donor"}], "formation_energy_with_fermi_level_at_valence_band_top_eV": {"+1": 1.33, "0": 1.78, "-1": 2.77}, "formation_energy_with_fermi_level_in_mid_gap_eV": 1.56, "growth_for_these_energies": {"favours_the_defect": "most", "chemical_potentials_from_elements_at_0_K_eV": {"H": -0.71}, "in_equilibrium_with": ["H₂ gas at 1000 K and 1 bar"]}}, "ground_state": {"method": "r²SCAN", "program": "our DFT code", "energy_above_hull_meV_per_atom": 15, "magnetic_order": "none"}, "notes_on_the_results": {"notes": ["Charges from +1 to −1 were calculated, in a supercell of 48 atoms whose images lie 10.3 Å apart. There, at one mean-value k-point, away from Γ, VASP relaxed ten defect structures with PBEsol, and then, with r²SCAN, the best at each charge that the defect held. A relaxation stops, often at its first step in the second functional, once it is predicted to gain under 4 meV more in the first or 8 meV in the second, and that gain is counted. One that runs out of steps may have up to 50 meV left. The size correction (after Kumagai and Oba) uses a static permittivity of 12.9 to 13.2 by axis, from our DFT code's perturbation theory with r²SCAN. That functional gives this crystal a direct gap of only 0.35 eV, so the permittivity is a rough one, from a coarse k-mesh that avoids the points of high symmetry.", "Aligned by the mean electrostatic potential, HSE06's valence-band top lies 0.20 eV below r²SCAN's, and its conduction-band bottom 0.17 eV above r²SCAN's, whose gap is 0.09 eV with the supercell's settings. Unless it is said below, a deep level stays put while those edges move, so its depth changes by that edge's shift.", "The level (+1/0) is shallow: no deeper state of its electron was found by a search that began in PBEsol, and a hydrogen-like model with a calculated band mass of 0.14 free-electron masses binds it by roughly 0.011 eV. No negative state was found to be stable in the gap (though the crossing (+1/−1) lies only 0.26 eV inside the conduction band).", "At a charge of +1, it has 1 As at 1.51 Å and 1 Zn at 1.83 Å.", "At a charge of −1 it or the atoms near it can rearrange, but the best such structure that was found misses being stable by 0.53 eV where it comes nearest: it has 1 Ge at 1.60 Å.", "Only its likeliest places were calculated, so a lower one may have been missed. With so narrow a gap in r²SCAN the bands are far from parabolic, so the band mass is rough, and so is a shallow level's depth. Only the nearest neighbours are listed, so longer bonds may be left out.", "The remaining notes are on the crystal's structure and ground state.", "In r²SCAN, a gap as narrow as this crystal's is often half the real one, or less."]}, "run_times": {"this_property": ["Our DFT code, r²SCAN single point, 2 runs (8 atoms): 6 s (75 k-points) and 9 s (245 k-points) on 4 vCPUs (AMD EPYC).", "Our DFT code, r²SCAN single point with band energies, 4 runs (8 atoms, 147 k-points): from 8 s (bands at 7 k-points) to 17 s (bands at 90 k-points) on 4 vCPUs (AMD EPYC), summing to 41 s.", "Our DFT code, HSE06 single point with band energies, 2 runs (8 atoms, 5×5×5 k-mesh, bands at 3 k-points): 78 to 80 s each on 16 vCPUs (AMD EPYC).", "Our DFT code, r²SCAN DFPT permittivity and Born charges with their ground state (8 atoms, 75 k-points): 11 min on 4 vCPUs (AMD EPYC).", "Our DFT code, r²SCAN DFPT Γ-point phonons with their ground state (8 atoms, 75 k-points): 7.8 min on 16 vCPUs (AMD EPYC).", "pydefect, finite-size charge corrections, 10 runs: 1 to 4 s each on 4 vCPUs (AMD EPYC), summing to 29 s.", "Its runs, timed or not, include those on the perfect crystal, and any on an element, but not those behind its hull of competing phases."]}}